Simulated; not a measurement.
{"series": "The ions of LaCp2X, in the gas", "what_changes": "the ligand X", "about": "These values are gathered from the members' own records, and the series may have further members that aren't given here. A pair of members is compared in the methods that have both. The methods disagree on it if two put it in opposite orders, each by more than any stated margin, and it's otherwise too close to tell if one is within that margin. Signs are counted likewise. A percentage is null where the mean size is within the margin. Agreement between methods doesn't show that they're right.", "quantities": [{"quantity": "the vertical ionisation energy, in eV", "methods_and_checks": ["Single points in PySCF, in a triple-zeta basis with diffuse functions (quadruple zeta for CCSD(T)), on ωB97X-D3(BJ) structures, with a shared spin–orbit shift and, unless the value is vertical, zero-point energy. A member may never have been made. The check that follows covers only the members that are marked as within it. On 24 measured vertical ionisation energies of transition metals' compounds (d⁰ and d¹⁰ halides and oxides, metallocenes and two carbonyls), ωB97M-V is off by a mean of 0.22 eV (2.3%), which passes the limit of 5% that was set beforehand, as do its trends."], "members": [{"member": "LaCp3 (X = Cp)", "note": "ωB97M-V lies 0.35 eV outside the other functionals' range for this value, so the main value is unsure. In smaller compounds of transition metals where it did so, CCSD(T) usually lay towards the others.", "ωB97M-V": 7.68, "PBE0-D3(BJ)": 7.24, "r²SCAN-D4": 7.07, "B2GP-PLYP-D3(BJ)": 7.33}, {"member": "LaCp2H (X = H)", "ωB97M-V": 8.02, "PBE0-D3(BJ)": 7.62, "r²SCAN-D4": 7.44, "B2GP-PLYP-D3(BJ)": 7.76}, {"member": "LaCp2(SiH3) (X = SiH3, silyl)", "ωB97M-V": 7.38, "PBE0-D3(BJ)": 7.2, "r²SCAN-D4": 7.14, "B2GP-PLYP-D3(BJ)": 7.23}, {"member": "LaCp2Br (X = Br)", "ωB97M-V": 8.6, "PBE0-D3(BJ)": 8.17, "r²SCAN-D4": 7.96, "B2GP-PLYP-D3(BJ)": 8.54}, {"member": "LaCp2(SH) (X = SH, sulfanyl)", "ωB97M-V": 8.49, "PBE0-D3(BJ)": 8.0, "r²SCAN-D4": 7.76, "B2GP-PLYP-D3(BJ)": 8.39}], "agreement": {"margin": 0.05, "all methods": {"on_each_member's_sign": {"agree": 5, "disagree": 0}, "on_each_pair's_order": {"agree": 9, "disagree": 1}}, "PBE0-D3(BJ) against ωB97M-V": {"on_each_member's_sign": {"agree": 5, "disagree": 0}, "on_each_pair's_order": {"agree": 9, "disagree": 0, "too_close_to_tell": 1}, "mean_difference": -0.388, "mean_absolute_difference_as_percent_of_the_mean_size": 4.8, "mean_absolute_difference_in_changes_between_members_as_percent_of_their_mean_size": 20.3}, "r²SCAN-D4 against ωB97M-V": {"on_each_member's_sign": {"agree": 5, "disagree": 0}, "on_each_pair's_order": {"agree": 9, "disagree": 1}, "mean_difference": -0.56, "mean_absolute_difference_as_percent_of_the_mean_size": 7.0, "mean_absolute_difference_in_changes_between_members_as_percent_of_their_mean_size": 32.0}, "B2GP-PLYP-D3(BJ) against ωB97M-V": {"on_each_member's_sign": {"agree": 5, "disagree": 0}, "on_each_pair's_order": {"agree": 10, "disagree": 0}, "mean_difference": -0.184, "mean_absolute_difference_as_percent_of_the_mean_size": 2.3, "mean_absolute_difference_in_changes_between_members_as_percent_of_their_mean_size": 22.8}}}, {"quantity": "the adiabatic ionisation energy, in eV", "methods_and_checks": ["Single points in PySCF, in a triple-zeta basis with diffuse functions (quadruple zeta for CCSD(T)), on ωB97X-D3(BJ) structures, with a shared spin–orbit shift and, unless the value is vertical, zero-point energy. A member may never have been made. Each ion has the lowest form that any start reached. Other isomers weren't searched for, and may lie lower. The check that follows covers only the members that are marked as within it. On 23 measured adiabatic ionisation energies of transition metals' compounds (small oxides, carbonyls, Cp compounds and three monofluorides), ωB97M-V is off by a mean of 0.22 eV (2.9%), which passes the limit of 5% that was set beforehand, as do its trends."], "members": [{"member": "LaCp3 (X = Cp)", "ωB97M-V": 7.48, "PBE0-D3(BJ)": 7.2, "r²SCAN-D4": 7.06, "B2GP-PLYP-D3(BJ)": 7.4}, {"member": "LaCp2H (X = H)", "note": "LaCp2H⁺ has 1 new C–H contact at a bonding distance (1.13 Å). So this value isn't comparable with an intact ion's.", "ωB97M-V": 6.58, "PBE0-D3(BJ)": 6.32, "r²SCAN-D4": 6.34, "B2GP-PLYP-D3(BJ)": 6.52}, {"member": "LaCp2(SiH3) (X = SiH3, silyl)", "note": "LaCp2(SiH3)⁺ has 1 new La–H contact at a bonding distance (2.63 Å). So this value isn't comparable with an intact ion's.", "ωB97M-V": 6.77, "PBE0-D3(BJ)": 6.64, "r²SCAN-D4": 6.6, "B2GP-PLYP-D3(BJ)": 6.66}, {"member": "LaCp2Br (X = Br)", "ωB97M-V": 8.08, "PBE0-D3(BJ)": 7.91, "r²SCAN-D4": 7.79, "B2GP-PLYP-D3(BJ)": 8.09}, {"member": "LaCp2(SH) (X = SH, sulfanyl)", "ωB97M-V": 7.81, "PBE0-D3(BJ)": 7.55, "r²SCAN-D4": 7.5, "B2GP-PLYP-D3(BJ)": 7.68}], "agreement": {"margin": 0.05, "all methods": {"on_each_member's_sign": {"agree": 5, "disagree": 0}, "on_each_pair's_order": {"agree": 10, "disagree": 0}}, "PBE0-D3(BJ) against ωB97M-V": {"on_each_member's_sign": {"agree": 5, "disagree": 0}, "on_each_pair's_order": {"agree": 10, "disagree": 0}, "mean_difference": -0.22, "mean_absolute_difference_as_percent_of_the_mean_size": 3.0, "mean_absolute_difference_in_changes_between_members_as_percent_of_their_mean_size": 9.7}, "r²SCAN-D4 against ωB97M-V": {"on_each_member's_sign": {"agree": 5, "disagree": 0}, "on_each_pair's_order": {"agree": 10, "disagree": 0}, "mean_difference": -0.286, "mean_absolute_difference_as_percent_of_the_mean_size": 3.9, "mean_absolute_difference_in_changes_between_members_as_percent_of_their_mean_size": 14.1}, "B2GP-PLYP-D3(BJ) against ωB97M-V": {"on_each_member's_sign": {"agree": 5, "disagree": 0}, "on_each_pair's_order": {"agree": 10, "disagree": 0}, "mean_difference": -0.074, "mean_absolute_difference_as_percent_of_the_mean_size": 1.1, "mean_absolute_difference_in_changes_between_members_as_percent_of_their_mean_size": 8.2}}}, {"quantity": "the adiabatic electron affinity, in eV", "methods_and_checks": ["Single points in PySCF, in a triple-zeta basis with diffuse functions (quadruple zeta for CCSD(T)), on ωB97X-D3(BJ) structures, with a shared spin–orbit shift and, unless the value is vertical, zero-point energy. A member may never have been made. Each ion has the lowest form that any start reached. Other isomers weren't searched for, and may lie lower. The check that follows covers only the members that are marked as within it. On 36 measured adiabatic electron affinities of transition metals' compounds (mostly oxides and carbonyls, with only two halides), ωB97M-V is off by a mean of 0.20 eV (9.8%), which passes the limit of 12% that was set beforehand, as do its trends."], "members": [{"member": "LaCp3 (X = Cp)", "ωB97M-V": 0.37, "PBE0-D3(BJ)": 0.49, "r²SCAN-D4": 0.62, "B2GP-PLYP-D3(BJ)": 0.49}, {"member": "LaCp2H (X = H)", "ωB97M-V": 0.39, "PBE0-D3(BJ)": 0.54, "r²SCAN-D4": 0.61, "B2GP-PLYP-D3(BJ)": 0.49}, {"member": "LaCp2(SiH3) (X = SiH3, silyl)", "ωB97M-V": 0.68, "PBE0-D3(BJ)": 0.79, "r²SCAN-D4": 0.86, "B2GP-PLYP-D3(BJ)": 0.75}, {"member": "LaCp2Br (X = Br)", "ωB97M-V": 0.62, "PBE0-D3(BJ)": 0.74, "r²SCAN-D4": 0.83, "B2GP-PLYP-D3(BJ)": 0.72}, {"member": "LaCp2(SH) (X = SH, sulfanyl)", "ωB97M-V": 0.51, "PBE0-D3(BJ)": 0.63, "r²SCAN-D4": 0.71, "B2GP-PLYP-D3(BJ)": 0.6}], "agreement": {"margin": 0.05, "all methods": {"on_each_member's_sign": {"agree": 5, "disagree": 0}, "on_each_pair's_order": {"agree": 8, "disagree": 0, "too_close_to_tell": 2}}, "PBE0-D3(BJ) against ωB97M-V": {"on_each_member's_sign": {"agree": 5, "disagree": 0}, "on_each_pair's_order": {"agree": 8, "disagree": 0, "too_close_to_tell": 2}, "mean_difference": 0.124, "mean_absolute_difference_as_percent_of_the_mean_size": 24.1, "mean_absolute_difference_in_changes_between_members_as_percent_of_their_mean_size": 9.4}, "r²SCAN-D4 against ωB97M-V": {"on_each_member's_sign": {"agree": 5, "disagree": 0}, "on_each_pair's_order": {"agree": 8, "disagree": 0, "too_close_to_tell": 2}, "mean_difference": 0.212, "mean_absolute_difference_as_percent_of_the_mean_size": 41.2, "mean_absolute_difference_in_changes_between_members_as_percent_of_their_mean_size": 18.8}, "B2GP-PLYP-D3(BJ) against ωB97M-V": {"on_each_member's_sign": {"agree": 5, "disagree": 0}, "on_each_pair's_order": {"agree": 8, "disagree": 0, "too_close_to_tell": 2}, "mean_difference": 0.096, "mean_absolute_difference_as_percent_of_the_mean_size": 18.7, "mean_absolute_difference_in_changes_between_members_as_percent_of_their_mean_size": 12.9}}}, {"quantity": "the peak of the total cross section for ionisation by electrons, in Å²", "methods_and_checks": ["The binary-encounter-Bethe (BEB) model, on PySCF's Hartree–Fock orbitals with its threshold moved to DFT's ionisation energy, or on G₀W₀'s levels from ωB97X-D3(BJ). Both have core potentials beyond Ne. On 1 measured peak cross section of a transition metal's compound, BEB on Hartree–Fock's levels is off by 0.30 Å² (2.0%), but that is too few to judge."], "members": [{"member": "LaCp3 (X = Cp)", "BEB on Hartree–Fock's levels": 37.7, "BEB on G₀W₀'s levels": 43.1}, {"member": "LaCp2H (X = H)", "BEB on Hartree–Fock's levels": 27.7, "BEB on G₀W₀'s levels": 31.3}, {"member": "LaCp2(SiH3) (X = SiH3, silyl)", "BEB on Hartree–Fock's levels": 32.1, "BEB on G₀W₀'s levels": 36.1}, {"member": "LaCp2Br (X = Br)", "BEB on Hartree–Fock's levels": 30.2, "BEB on G₀W₀'s levels": 34.3}, {"member": "LaCp2(SH) (X = SH, sulfanyl)", "BEB on Hartree–Fock's levels": 30.8, "BEB on G₀W₀'s levels": 34.8}], "agreement": {"BEB on G₀W₀'s levels against BEB on Hartree–Fock's levels": {"on_each_member's_sign": {"agree": 5, "disagree": 0}, "on_each_pair's_order": {"agree": 10, "disagree": 0}, "mean_difference": 4.22, "mean_absolute_difference_as_percent_of_the_mean_size": 13.3, "mean_absolute_difference_in_changes_between_members_as_percent_of_their_mean_size": 16.9}}}, {"quantity": "the mean static electronic polarisability, in Å³", "methods_and_checks": ["ωB97M-V without its VV10 term, in PySCF, with all electrons in x2c-TZVPPall and diffuse functions. The polarisability is the electronic part alone, from the dipole in small static fields. The check that follows covers only the members that are marked as within it. On 16 measured polarisabilities (of hydrides, halides, three metallocenes and OsO4), ωB97M-V is off by a mean of 0.31 Å³ (3.6%), which passes the limit of 6% that was set beforehand, as do its trends."], "members": [{"member": "LaCp3 (X = Cp)", "ωB97M-V": 29.3}, {"member": "LaCp2H (X = H)", "ωB97M-V": 22.9}, {"member": "LaCp2(SiH3) (X = SiH3, silyl)", "ωB97M-V": 27.8}, {"member": "LaCp2Br (X = Br)", "ωB97M-V": 25.2}, {"member": "LaCp2(SH) (X = SH, sulfanyl)", "ωB97M-V": 25.6}]}]}